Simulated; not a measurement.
{"formula": "Sc3O3Se", "space_group": "R-3", "property": "refractive index and optical absorption", "method": {"name": "r²SCAN by independent particles, moved to HSE06's gap, without excitons, local fields, phonons or spin–orbit coupling", "program": "dft", "known_error": "In our tests on 54 crystals with direct gaps over 1.2 eV, it missed the refractive index measured below the gap by 3% on average, while Abbe numbers were about a quarter too high, and absorption near the edge was often only half the measured."}, "notes": ["Coordinates of k are in the reciprocal axes of the conventional cell."], "caution": "The crystal's structure or ground state is in some doubt; see the notes after the results.", "values": {"refractive_index_at_long_wavelengths": 2.92, "electronic_permittivity": 8.53, "refractive_index_at_589_nm": 1.88, "refractive_index_at_589_nm_by_polarisation": {"across c": 1.99, "along c": 1.65}, "birefringence_at_long_wavelengths": 0.084, "birefringence_at_589_nm": 0.332, "abbe_number": null, "onset_of_direct_absorption_at_1_per_μm_eV": 1.38, "onset_above_band_gap_eV": 0.68, "onset_of_direct_absorption_at_10_per_μm_eV": 1.59, "direct_absorption_at_589_nm_per_μm": 57, "efficiency_of_an_ideal_solar_cell_0.5_μm_thick_by_direct_absorption_percent": 12.4}, "structure": {"cell": {"a": 6.119, "c": 19.304}, "sites": [["Sc", "18f", -0.0007, 0.3322, 0.2353], ["O", "18f", 0.0025, 0.3284, 0.1236], ["Se", "6c", 0, 0, 0.3331]], "relaxed_in": "r²SCAN", "starting_structure": "a calculated one from the Alexandria database"}, "ground_state": {"method": "r²SCAN", "program": "dft", "energy_above_hull_meV_per_atom": 103, "magnetic_order": "none"}, "notes_on_the_results": {"notes": ["Every transition is moved up by 0.51 eV, which makes the least direct gap 1.38 eV, as in HSE06. The band gap in HSE06 is 0.70 eV, and without phonons nothing is absorbed between the two.", "The transition across r²SCAN's least direct gap, at the zone-boundary point k = (0, 0, 1.5), is weak: its Kane energy 2|p|²/m is 0.09 eV, as a mean over polarisations (0.00 across c and 0.28 along c). No transition at that point up to 3.0 eV higher has a mean Kane energy of 1 eV.", "Some polarisation reaches 1 per μm at 1.38 eV, and at 1.46 eV all of them do, a spread of 0.08 eV. By axis, it is first reached at 1.46 eV across c and 1.38 eV along c.", "Up to 8 eV, the mean ε₂, smoothed by 0.1 eV, has peaks of 16 at 1.9 eV and 6.9 at 5.3 eV.", "Light of 589 nm lies above the direct gap, so the index there is the real part of a complex one, which we haven't tested and which can change fast with the wavelength. The mean index doesn't rise from 656 nm to 486, where it is 4.05 and 1.73, so it has no Abbe number.", "Sunlight (AM1.5G) offers 60.5 mA/cm² above the band gap of 0.70 eV, of which a film 500 nm thick on a mirror, with no reflection at its front, absorbs 32.8 by direct transitions. With only the radiative loss of a perfect absorber with that gap, a film's efficiency would be 12.4%. With so indirect a gap a real film also absorbs with a phonon's help, as silicon does, and could be far more efficient.", "The onsets share the error of HSE06's gap. In our tests on 27 semiconductors to which it gave under 1 eV, HSE06 missed the measured gap by 0.2 eV on average.", "The remaining notes are on the crystal's structure and ground state.", "In r²SCAN, a gap as narrow as this crystal's is often half the real one, or less."]}, "run_times": {"this_property": ["HSE06 single point with band energies (14 atoms, 81 k-points, bands at 5 k-points): 44 s on 16 vCPUs (Intel Xeon).", "r²SCAN single point with independent-particle optics (14 atoms, 196 k-points, 142 bands, k·p interpolation between the k-points): 64 s on 4 vCPUs (Intel Xeon).", "r²SCAN single point with independent-particle optics (14 atoms, 196 k-points, 1 k-point for the optics, 49 empty bands): 21 s on 4 vCPUs (Intel Xeon).", "Together these used 17 vCPU-minutes."]}}